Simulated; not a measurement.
{"fragment": "CHCHO", "formula": "C2H2O", "face": "Rh(211)", "about": "Part of a network of reactions for the thermal atomic layer deposition of Rh on itself. The slab was cut from the crystal at rev-vdW-DF2's lattice (a = 3.811 Å), and is 8.4 Å thick, with its lowest 50% of atoms held. It has (111) terraces three atoms wide, between (100) steps. In rev-vdW-DF2's tests of this slab with Cl, CO and an adatom, a finer k-mesh than the energies' moved an energy of adsorption by up to 0.02 eV (1.3%), a wider cell (where the site was the same) by 0.006 eV (0.4%), and more held layers by 0.03 eV (1.7%), where the percentages are of those energies' mean size. The clean slab has no moment in rev-vdW-DF2, but r²SCAN+rVV10 has a magnetic state that is 2 meV an atom lower, which isn't used.", "method": "Plane-wave PAW DFT. rev-vdW-DF2 made the structures and vibrations, from starts that learned potentials proposed, and r²SCAN+rVV10, optB88-vdW and RPBE are single points on those structures. optB88-vdW is close kin to rev-vdW-DF2, so their agreement shows little, and RPBE has no dispersion, so it binds large fragments too weakly. A star marks what is adsorbed. Each fragment is alone in its cell on a clean face, where a film that grows is crowded and rough. Energies are electronic, with no zero-point energy unless they say so. The slab is Rh72, with its lowest 36 atoms held, in a cell of 1.07 nm² by 25 Å, with a dipole correction. Its k-mesh is 2×2 shifted for structures and 3×3 for energies, which are extrapolated from a Gaussian smearing of 0.2 eV. Each energy had a search for lower electronic states. rev-vdW-DF2's also tested for a magnet, and the other methods have spin only where it found one. Free molecules and solids were relaxed in rev-vdW-DF2 too, in cells and meshes of their own, and each method has one cutoff for them and the slab. Atoms count as bonded within 1.22 times the sum of their covalent radii plus 0.1 Å, and hollows of different stacking aren't told apart. Wavenumbers are with the slab held still, so by the reduced mass the stretch of a bond to one of its atoms is too low, by up to about half where that atom is much the lighter.", "search": "The learned potential PET-MAD relaxed 48 starts, which were made by docking it at random sites. It then tried 32 changes to the lowest. Another learned potential relaxed 96 more starts. DFT relaxed 5 of the proposed structures.", "known_errors": ["Against 9 binding energies of H, O and small molecules on Ru, Rh and Ir, derived from measurements, the mean absolute error was 0.33 eV (29% of the mean size) in rev-vdW-DF2, 0.49 (43%) in r²SCAN+rVV10, 0.33 (29%) in optB88-vdW and 0.29 (25%) in RPBE. In rev-vdW-DF2, all of them were too strong. RPBE's error is mostly that of NH₃ and two alkanes, which it binds too weakly or not at all. In rev-vdW-DF2, 7 differences between them of over 0.2 eV (0.61 on average) were 25% off, and 100% had the right sign. So rev-vdW-DF2 missed our pass mark (0.2 eV and 25%, with differences under 50% off and 85% right in sign). Trends between faces are barely tested. No measured case had a halogen, a precursor or a large ligand, or was on Mo or a compound.", "A random 75 early fragments were searched again, about three times as hard and from another seed. In rev-vdW-DF2 that found a state over 0.1 eV lower (3% of a mean formation energy) in 6 of them, by at most 0.8 eV. The larger ones among them had had about 50 to 65 starts on PET-MAD, where later ones have 112."], "formation_energy_eV": {"reaction": "2 CH4(g) + H2O(g) → CHCHO* + 4 H2(g)", "rev-vdW-DF2": 1.97, "r²SCAN+rVV10": 2.16, "optB88-vdW": 1.9, "RPBE": 2.9, "range": "1.00 eV, 45% of their mean size (0.26 eV without RPBE)", "signs": "agree"}, "in_rev-vdW-DF2": {"bonded": "C to 2 Rh; O to 1 Rh", "bonds_to_the_slab_Å": {"C1–Rh(s)": [2.06, 2.06], "O5–Rh(s)": [2.09]}, "own_bonds_Å": {"C1–H2": 1.1, "C1–C3": 1.42, "C3–H4": 1.11, "C3–O5": 1.27}, "bader_charge_e": -0.46, "bader_charges_e": {"C1": -0.29, "H2": 0.05, "C3": 0.76, "H4": 0.06, "O5": -1.04}, "work_function_eV": {"clean": 5.15, "with_it": 4.85}, "d_band_centre_of_the_bonded_atoms_when_clean_eV": -1.68, "largest_move_of_a_slab_atom_Å": 0.1, "wavenumbers_cm-1": "100 135 241 309 321 454 668 742 916 996 1173 1301 1411 2923 2983", "poses_and_their_eV_above_it_on_the_structures_mesh": [["C to 2 Rh; O to 1 Rh", 0.0], ["C to 2 Rh; O to 1 Rh", 0.16], ["C to 2 Rh; C to 1 Rh; O to 2 Rh", 0.17], ["C to 3 Rh; H to 1 Rh; C to 1 Rh; O to 2 Rh", 0.19], ["C to 2 Rh; C to 1 Rh; O to 2 Rh", 0.2]], "structure_Å": "C1 0.00 0.00 1.61; H2 0.52 0.63 2.34; C3 -0.84 -1.03 2.13; H4 -0.93 -1.16 3.22; O5 -1.51 -1.85 1.42; Rh(s) -0.90 1.02 0.06; Rh(s) 1.18 -0.68 0.06; Rh(s) -1.27 -1.56 -0.63"}, "run_times": ["a search for a fragment's poses with the learned potential PET-MAD (77 atoms): 158 s on 16 vCPUs (AMD EPYC).", "relaxations with a learned potential, and not DFT (77 atoms): 13 s on one shared H100.", "rev-vdW-DF2 relaxation of a slab, 6 runs (72 to 77 atoms): 34 to 634 s each on 16 vCPUs (AMD EPYC, Intel Xeon).", "rev-vdW-DF2 single point on a slab, with a search for lower electronic states, 3 runs (72 to 77 atoms): 25 to 381 s each on 16 vCPUs (AMD EPYC).", "r²SCAN+rVV10 single point on a slab, with a search for lower electronic states, 2 runs (72 to 77 atoms): 122 to 590 s each on 16 vCPUs (AMD EPYC, Intel Xeon).", "optB88-vdW single point on a slab, with a search for lower electronic states, 2 runs (72 to 77 atoms): 38 to 63 s each on 16 vCPUs (AMD EPYC).", "RPBE single point on a slab, with a search for lower electronic states, 2 runs (72 to 77 atoms): 29 to 39 s each on 16 vCPUs (AMD EPYC).", "rev-vdW-DF2 force constants of an adsorbate by finite differences in the DFT code (77 atoms): 738 s on 16 vCPUs (Intel Xeon)."]}